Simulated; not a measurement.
{"formula": "Y3O3Te", "space_group": "R-3", "property": "electric field gradients and quadrupole couplings", "method": {"name": "r²SCAN", "program": "dft", "known_error": "In our tests on 74 crystals, 83 quadrupole couplings of various elements lay typically 10% from the measured ones, and within 25% four times in five, though small ones can be far off."}, "notes": ["The gradients are for atoms at rest. Vzz is the tensor's principal value of largest size. A coupling is the size of eQVzz/h, for the isotope's tabulated quadrupole moment Q (Stone, IAEA, INDC(NDS)-0833, 2021).", "Spin–orbit coupling is left out, which can move the gradients at and beside Te. In our tests it moved some heavy elements' by next to nothing, and Bi's in Bi₂Se₃ by over half."], "caution": "The crystal's structure or ground state is in some doubt; see the notes after the results.", "values": {"sites": {"Y": {"Vzz_1e21_V_per_m2": 2.72, "asymmetry": 0.66}, "O": {"Vzz_1e21_V_per_m2": -1.76, "asymmetry": 0.33, "Vzz_axis": "along c (towards a neighbouring Y)", "isotope": "17O", "quadrupole_coupling_size_MHz": 1.09, "highest_NQR_line_MHz": 0.32}, "Te": {"Vzz_1e21_V_per_m2": 10.1, "asymmetry": 0.0}}}, "structure": {"cell": {"a": 6.654, "c": 21.506}, "sites": [["Y", "18f", 0.0006, 0.3277, 0.1011], ["O", "18f", 0.0009, 0.3354, 0.8735], ["Te", "6c", 0, 0, 0.3333]], "relaxed_in": "r²SCAN", "starting_structure": "a calculated one from the Alexandria database"}, "ground_state": {"method": "r²SCAN", "program": "dft", "energy_above_hull_meV_per_atom": 107, "magnetic_order": "none"}, "notes_on_the_results": {"notes": ["By Löwdin's projections, O's p orbital along the axis of Vzz holds 1.69 electrons, and the two across it 1.66 each on average. These counts move charge from anions to cations, so they compare only between sites with like neighbours, and to about 0.03 electron. In our tests an imbalance of under 0.2 electron followed the gradient poorly.", "The remaining notes are on the crystal's structure and ground state.", "In r²SCAN, a gap as narrow as this crystal's is often half the real one, or less."]}, "run_times": {"this_property": ["r²SCAN single point with electric field gradients (14 atoms, 196 k-points): 27 s on 4 vCPUs (Intel Xeon).", "r²SCAN single point (14 atoms, 196 k-points): 38 s on 4 vCPUs (Intel Xeon).", "Together these used 4.3 vCPU-minutes."]}}